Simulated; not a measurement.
{"formula": "Mn2ZrTaO8", "space_group": "Cmmm", "property": "magnetic moments under pressure", "method": {"name": "r²SCAN+U (U = 1.7 eV on Mn), from cells of slightly less and more volume with the shape and atoms relaxed, at 0 K", "program": "dft", "known_error": "In our tests of r²SCAN on three strongly magnetic metals, the net moment's fall with pressure was within 12% of the measured one in two of them, but three times too small in YFe₂, and in 29 crystals whose d ln m/d ln V was 1 or more, another meta-GGA found no magnetic order in half, and typically differed by a factor of two in the rest."}, "notes": ["The values leave out spin–orbit coupling.", "The remaining notes are on the crystal's structure and ground state.", "r²SCAN+U can choose the wrong magnetic order, or give one to a crystal that really has none."], "caution": "The crystal's structure or ground state is in some doubt; see the notes after the results.", "structure": {"cell": {"a": 6.55, "b": 6.656, "c": 6.116}, "sites": [["Mn", "4k", 0, 0, 0.2508], ["Zr", "2b", 0.5, 0, 0], ["Ta", "2c", 0.5, 0, 0.5], ["O", "4g", 0.1813, 0, 0], ["O", "4h", 0.191, 0, 0.5], ["O", "8n", 0, 0.3021, 0.2618]], "relaxed_in": "r²SCAN+U (U = 1.7 eV on Mn)", "starting_structure": "a calculated one from the Alexandria database"}, "values": {"log_moment_slope_with_log_volume": 0.6, "hydrostatic_bulk_modulus_GPa": 197}, "ground_state": {"method": "r²SCAN+U", "program": "dft", "energy_above_hull_meV_per_atom": 79, "magnetic_order": "antiferromagnetic"}, "notes_on_the_results": {"notes": ["With 2% less and more volume (steps of 0.02 in ln V), and the shape and atoms relaxed, in the same magnetic order, the pressure changes by +4.16 and −3.72 GPa, which is a bulk modulus of 197 GPa. Each 1% of volume changes a by 0.34%, b by 0.46% and c by 0.20%.", "The integral of the spin density's size, which is 0.64 μB per atom, changes by −1.19% when squeezed and by +1.22% when stretched, so d ln m/d ln V is 0.60.", "The remaining notes are on the crystal's structure and ground state.", "The ground state's Fermi level lies about 0.6 eV above a gap of about 0.5 eV, with 1 electron between them for every 12 atoms.", "The crystal comes out as a metal with its U, which suits insulators: a U favours moments, and an order of charges or orbitals that would open a gap can be missed."]}, "run_times": {"this_property": ["r²SCAN+U relaxation in a fixed cell, 6 runs (12 atoms, 640 k-points, spin-polarised): from 30 s (2 steps) to 96 s (5 steps) on 16 vCPUs, summing to 5.0 min."]}}